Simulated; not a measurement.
{"formula": "Rh2IrPt2", "space_group": "Immm", "property": "electric field gradients and quadrupole couplings", "method": {"name": "r²SCAN", "program": "dft", "known_error": "These runs use's own PAW data, which differ from the ground state's."}, "notes": ["The gradients are for atoms at rest. Vzz is the tensor's principal value of largest size. A coupling is the size of eQVzz/h, for the isotope's tabulated quadrupole moment Q (Stone, IAEA, INDC(NDS)-0833, 2021).", "Spin–orbit coupling is left out, which can move the gradients at and beside Ir and Pt. In our tests it moved some heavy elements' by next to nothing, and Bi's in Bi₂Se₃ by over half.", "We haven't compared a gradient at Pt with measurement, so the known error doesn't cover it."], "caution": "Some of these results are doubtful; see the notes after them.", "values": {"sites": {"Rh": {"Vzz_1e21_V_per_m2": 0.24, "asymmetry": 0.66}, "Ir": {"Vzz_1e21_V_per_m2": -0.97, "asymmetry": 0.31, "Vzz_axis": "along c (towards a neighbouring Pt)", "isotope": "191Ir", "quadrupole_coupling_size_MHz": 19.2, "highest_NQR_line_MHz": 9.74}, "Pt": {"Vzz_1e21_V_per_m2": -1.74, "asymmetry": 0.92}}}, "structure": {"cell": {"a": 2.726, "b": 3.858, "c": 13.72}, "sites": [["Rh", "4i", 0, 0, 0.4039], ["Ir", "2a", 0, 0, 0], ["Pt", "4i", 0, 0, 0.1976]], "relaxed_in": "r²SCAN", "starting_structure": "a calculated one from the Alexandria database"}, "ground_state": {"method": "r²SCAN", "program": "dft", "energy_above_hull_meV_per_atom": 18, "magnetic_order": "none"}, "notes_on_the_results": {"notes": ["At Ir, a coarser mesh of k-points changes the gradient by 17%.", "By Löwdin's projections in the DFT code, Ir's d orbitals hold 7.80 electrons, and dxy + dx²−y² − (dxz + dyz)/2 − dz² is −0.02, with z along the axis of Vzz. These counts move charge from anions to cations, so they compare only between sites with like neighbours, and to about 0.03 electron. A positive imbalance makes Vzz more positive, but uneven p orbitals, which aren't counted, often outweigh it.", "The gradient at Pt is what is left of large parts that cancel.", "The gradient at Ir is less sure than the known error says.", "At Rh and Pt, a coarser mesh of k-points may change the gradient by up to a quarter, or by 0.04 × 10²¹ V/m² where it is small.", "Where the asymmetry is near 1, Vzz's sign and axis say little."]}, "run_times": {"this_property": ["r²SCAN single point with electric field gradients (5 atoms, 5,400 k-points): 67 s on 4 vCPUs (Intel Xeon).", "r²SCAN single point with electric field gradients on a coarser k-mesh as a check (5 atoms, 2,688 k-points): 63 s on 4 vCPUs (Intel Xeon).", "r²SCAN single point (5 atoms, 1,280 k-points): 25 s on 4 vCPUs (AMD EPYC).", "Together these used 10 vCPU-minutes."]}}